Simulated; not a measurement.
{"formula": "BaRh3B2", "space_group": "P6/mmm", "property": "electric field gradients and quadrupole couplings", "method": {"name": "r²SCAN", "program": "dft", "known_error": "In our tests on 74 crystals, 83 quadrupole couplings of various elements lay typically 10% from the measured ones, and within 25% four times in five, though small ones can be far off."}, "notes": ["The gradients are for atoms at rest. Vzz is the tensor's principal value of largest size. A coupling is the size of eQVzz/h, for the isotope's tabulated quadrupole moment Q (Stone, IAEA, INDC(NDS)-0833, 2021)."], "caution": "Some of these results are doubtful; see the notes after them.", "values": {"sites": {"Ba": {"Vzz_1e21_V_per_m2": 29.9, "asymmetry": 0.0, "isotope": "137Ba", "quadrupole_coupling_size_MHz": 171, "highest_NQR_line_MHz": 85.3}, "Rh": {"Vzz_1e21_V_per_m2": -1.44, "asymmetry": 0.83}, "B": {"Vzz_1e21_V_per_m2": 0.2, "asymmetry": 0.0, "Vzz_axis": "along c", "isotope": "11B", "quadrupole_coupling_size_MHz": 0.195, "highest_NQR_line_MHz": 0.097}}}, "structure": {"cell": {"a": 5.745, "c": 2.957}, "sites": [["Ba", "1a", 0, 0, 0], ["Rh", "3g", 0.5, 0, 0.5], ["B", "2c", "1/3", "2/3", 0]], "relaxed_in": "r²SCAN", "starting_structure": "a calculated one, made by putting other elements into a structure from the Materials Project or the Crystallography Open Database and relaxing it with the learned potential PET-OMat"}, "ground_state": {"method": "r²SCAN", "program": "dft", "energy_above_hull_meV_per_atom": 20, "magnetic_order": "none"}, "notes_on_the_results": {"notes": ["By Löwdin's projections, B's p orbital along the axis of Vzz holds 0.78 electrons, and the two across it 0.82 each on average. These counts move charge from anions to cations, so they compare only between sites with like neighbours, and to about 0.03 electron. In our tests an imbalance of under 0.2 electron followed the gradient poorly.", "At Ba and Rh, a coarser mesh of k-points may change the gradient by up to a quarter, or by 0.04 × 10²¹ V/m² where it is small.", "Where the asymmetry is near 1, Vzz's sign and axis say little."]}, "run_times": {"this_property": ["r²SCAN single point with electric field gradients, 2 runs (6 atoms): 14 s (2,541 k-points) and 22 s (5,488 k-points) on 4 vCPUs (AMD EPYC).", "r²SCAN single point (6 atoms, 1,377 k-points): 11 s on 4 vCPUs (AMD EPYC).", "Together these used 3.1 vCPU-minutes."]}}